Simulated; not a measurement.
{"formula": "Y3NTe3", "space_group": "P2_1/c", "property": "Seebeck coefficient against doping and temperature", "of": {"carriers": "holes"}, "method": {"name": "Boltzmann equation at a constant relaxation time, on r²SCAN's bands with spin–orbit coupling and without rVV10", "program": "The DFT code and BoltzTraP2 26.3.1", "known_error": "In our only tests with gaps over 1 eV in r²SCAN, on three oxides and TiCoSb, whose gaps reach 2.2 eV, it fell short of all 14 measured coefficients, typically by a third. Our checks add no k-points between the lines that a note describes, so a value can occasionally be off by several times what they show, above all where many bands cross near an edge, as in a supercell."}, "notes": ["Each mass is that of one parabolic band with as many holes and the same conductivity or Seebeck coefficient.", "The values without an axis are for grains of all orientations side by side. In so low a symmetry the axes are the conductivity's principal ones, which are found anew at each doping and temperature.", "While one sign of carrier conducts, the coefficient depends on how the relaxation time changes with energy, and not on its length. The second set of values has scattering in proportion to the density of states, which in doped crystals missed measurements by more, nearly always falling short, and sometimes had the wrong sign.", "The highest power factor is sought among the dopings of 10¹⁷ to 10²¹ per cm³ that give the coefficient the carriers' own sign, and leave the Fermi level within 0.5 eV of the gap.", "Doping only moves the Fermi level in the static crystal's bands, which is crude at 10²¹ per cm³. Phonon drag and polarons are left out, and whether the crystal can be so doped or so heated isn't calculated.", "The remaining notes are on the crystal's structure and ground state.", "The gap in r²SCAN+rVV10 is typically 20 to 30% too narrow, by our tests.", "With spin–orbit coupling a gap in r²SCAN+rVV10 is usually too narrow, so it needn't be nearer the real one than the gap without."], "caution": "The crystal's structure or ground state is in some doubt; see the notes after the results.", "values": {"net_doping_per_cm3": [1e+18, 1e+19, 1e+20, 1e+21], "seebeck_coefficient_microvolt_per_K": {"300 K": [387, 200, 67, 31], "600 K": [488, 294, 128, 49], "900 K": [555, 360, 182, 65]}, "seebeck_coefficient_with_scattering_by_density_of_states_microvolt_per_K": {"300 K": [330, 145, 23, -17], "600 K": [419, 225, 59, -26], "900 K": [476, 280, 99, -24]}, "seebeck_coefficient_by_axis_microvolt_per_K": {"best conducting": {"300 K": [388, 200, 64, 20], "600 K": [484, 290, 121, 36], "900 K": [546, 350, 169, 52]}, "second": {"300 K": [386, 199, 69, 29], "600 K": [492, 299, 138, 48], "900 K": [564, 370, 194, 63]}, "third": {"300 K": [386, 200, 71, 49], "600 K": [493, 300, 137, 72], "900 K": [568, 373, 198, 87]}}, "conductivity_over_relaxation_time_1e18_per_ohm_m_s": {"300 K": [0.064, 0.62, 4.8, 22], "600 K": [0.052, 0.51, 4.2, 20], "900 K": [0.041, 0.41, 3.5, 18]}, "conductivity_over_relaxation_time_by_axis_1e18_per_ohm_m_s": {"best conducting": {"300 K": [0.11, 1.0, 7.9, 27], "600 K": [0.086, 0.84, 6.8, 26], "900 K": [0.066, 0.65, 5.5, 23]}, "second": {"300 K": [0.047, 0.45, 3.5, 21], "600 K": [0.039, 0.38, 3.2, 19], "900 K": [0.032, 0.31, 2.8, 16]}, "third": {"300 K": [0.038, 0.37, 2.9, 18], "600 K": [0.032, 0.31, 2.7, 16], "900 K": [0.026, 0.26, 2.3, 15]}}, "undoped_seebeck_coefficient_microvolt_per_K": {"600 K": 508, "900 K": 343}, "undoped_seebeck_coefficient_with_scattering_by_density_of_states_microvolt_per_K": {"600 K": 1029, "900 K": 685}, "undoped_seebeck_coefficient_by_axis_microvolt_per_K": {"best conducting": {"600 K": 650, "900 K": 438}, "second": {"600 K": 337, "900 K": 220}, "third": {"600 K": 403, "900 K": 299}}, "undoped_conductivity_over_relaxation_time_1e18_per_ohm_m_s": {"600 K": 1.8e-05, "900 K": 0.002}, "undoped_conductivity_over_relaxation_time_by_axis_1e18_per_ohm_m_s": {"best conducting": {"600 K": 2.7e-05, "900 K": 0.0029}, "second": {"600 K": 1.5e-05, "900 K": 0.0018}, "third": {"600 K": 1.1e-05, "900 K": 0.0013}}, "undoped_carriers_of_each_sign_per_cm3": {"600 K": 250000000000000.0, "900 K": 3.6e+16}, "fermi_level_below_the_valence_band_top_eV": {"300 K": [-0.05, 0.02, 0.15, 0.42], "600 K": [-0.17, -0.04, 0.12, 0.4], "900 K": [-0.31, -0.13, 0.08, 0.38]}, "conductivity_mass_in_electron_masses": {"300 K": [0.44, 0.46, 0.59, 1.3], "600 K": [0.54, 0.55, 0.67, 1.4], "900 K": [0.68, 0.69, 0.8, 1.6]}, "seebeck_mass_in_electron_masses": {"300 K": [0.44, 0.44, 0.49, 1.0], "600 K": [0.48, 0.48, 0.53, 0.83], "900 K": [0.54, 0.55, 0.59, 0.74]}, "highest_power_factor_over_relaxation_time_1e10_W_per_m_K2_s": {"300 K": 2.7, "600 K": 7.0, "900 K": 12}, "doping_at_that_power_factor_per_cm3": {"300 K": 2e+19, "600 K": 8e+19, "900 K": 2e+20}, "seebeck_coefficient_at_that_power_factor_microvolt_per_K": {"300 K": 138, "600 K": 142, "900 K": 146}, "gap_of_these_bands_eV": 1.3}, "structure": {"cell": {"a": 8.086, "b": 11.914, "c": 8.629, "beta": 108.86}, "sites": [["Y", "4e", 0.1028, 0.0236, 0.3622], ["Y", "4e", 0.2668, 0.7095, 0.1547], ["Y", "4e", 0.3391, 0.0882, 0.7952], ["N", "4e", 0.1734, 0.5349, 0.1238], ["Te", "4e", 0.0083, 0.234, 0.6871], ["Te", "4e", 0.2757, 0.5202, 0.5862], ["Te", "4e", 0.4536, 0.1916, 0.517]], "relaxed_in": "r²SCAN+rVV10", "starting_structure": "a calculated one from the Materials Project"}, "ground_state": {"method": "r²SCAN+rVV10", "program": "dft", "energy_above_hull_meV_per_atom": 0, "magnetic_order": "none"}, "notes_on_the_results": {"notes": ["The bands have a gap of 1.30 eV, against a gap of 1.46 eV without spin–orbit coupling.", "Within 0.3 eV of their top, the valence bands have maxima at Γ (one valley) and at Γ (one valley, 0.29 eV lower).", "The sums count the calculated bands' states within 1.2 eV of the band edges, with BoltzTraP2's limit on the Fermi function's argument (fd._FD_XMAX) set to 60. For the second set, our script finds the mean squared velocity at each energy in bins of 0.005 meV, on up to eight randomly shifted k-meshes.", "BoltzTraP2 interpolated the bands from 621 k-points that symmetry leaves distinct, and misses further points near the edges by about 1 meV. The crystal's lattice planes lie up to 11.9 Å apart, so each k-point near a band edge was put on a line of 16 across the zone, at right angles to those planes. As a check, the sums were repeated with lines of half as many, and with a Fourier series that is smoother from one line to the next, each time with other random shifts. That changes the given tables of Seebeck coefficients and conductivities by 2% or less, with a coefficient's size taken as at least 86 μV/K and at most 500.", "The undoped values hang on the gap, and the coefficient above all on the assumption that electrons and holes have the same relaxation time. At 600 and 900 K they hold only for a perfect crystal, since a real one's defects can outnumber so few carriers. At 300 K so few carriers cross the gap that they aren't given.", "The remaining notes are on the crystal's structure and ground state.", "The ground state's band edges weren't searched for again with spin–orbit coupling, so its gap with that may be too wide."]}, "run_times": {"this_property": ["r²SCAN single point (28 atoms, 12 k-points): 27 s on 4 vCPUs (AMD EPYC).", "r²SCAN single point (28 atoms, 48 k-points): 18 s on 16 vCPUs (AMD EPYC).", "r²SCAN single point with band energies, 2 runs (28 atoms, 12 k-points): 15 s (bands at 25 k-points) and 36 s (bands at 62 k-points) on 16 vCPUs (AMD EPYC).", "r²SCAN+SOC single point with band energies, 4 runs (28 atoms, 12 k-points): from 85 s (bands at 20 k-points) to 4.2 min (bands at 59 k-points) on 16 vCPUs (Intel Xeon), summing to 11 min.", "r²SCAN+SOC single point with band energies, 5 runs (28 atoms, 12 k-points): from 3.5 min to 23 min (both of those: bands at 95 k-points) on 16 vCPUs (Intel Xeon), summing to 48 min.", "BoltzTraP2, band interpolation and Boltzmann transport, 3 runs (28 atoms, 19 bands): from 16 s to 34 s (both of those: 621 irreducible k-points) on 4 vCPUs (AMD EPYC), summing to 76 s.", "BoltzTraP2, band interpolation and search for valleys (28 atoms, 19 bands, 154 irreducible k-points): 2 s on 4 vCPUs (AMD EPYC).", "Together these used 16 vCPU-hours."]}}